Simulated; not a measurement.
{"title": "SiH₂Cl₂(g) → SiHCl₂* + H*, at an atom of a step's edge and a top atom bonded to it (bare C and bare Si) on otherwise H-covered 4H-SiC(0001) with bilayer steps", "sort": "dissociative adsorption", "process": "epitaxy on 4H-SiC from the vapour, or its doping, pretreatment or contamination", "equation": "SiH₂Cl₂(g) → SiHCl₂* + H*", "surface": "H-covered 4H-SiC(0001) with bilayer steps: the face that ends in Si, with a strip of the top bilayer, four zigzag chains wide, that runs along ⟨11-20⟩ and repeats every eight. The slab is two atomic layers thinner between the strips. The site is at the edge that ends in atoms with one dangling bond each. At the other edge, a top atom of Si is bonded to the lower terrace, and one of C bears two H. The terraces are far narrower than an off-axis wafer's, and only one of the polytype's two sorts of bilayer is on top. Each dangling bond bears H, except at the reacting site. The site is an atom of a step's edge and a top atom bonded to it (C and Si), which are bare. What it costs to uncover a site isn't counted. In the equation, * marks a group on the surface.", "molecules": ["dichlorosilane"], "series": [{"series": "dissociative adsorption, as the site changes (reaction: SiH₂Cl₂(g) → SiHCl₂* + H*; crystal: 4H-SiC; face: (0001) with bilayer steps; cover of the other sites: H)", "what_changes": "the site", "here": "at an atom of a step's edge and a top atom bonded to it (bare C and bare Si)"}, {"series": "dissociative adsorption, as the reaction changes (crystal: 4H-SiC; face: (0001) with bilayer steps; cover of the other sites: H; at an atom of a step's edge and a top atom bonded to it (bare C and bare Si))", "what_changes": "the reaction", "here": "SiH₂Cl₂(g) → SiHCl₂* + H*"}, {"series": "dissociative adsorption, as the face changes (reaction: SiH₂Cl₂(g) → SiHCl₂* + H*; crystal: 4H-SiC; cover of the other sites: H; site: an atom of a step's edge and a top atom bonded to it)", "what_changes": "the face", "here": "(0001) with bilayer steps, at an atom of a step's edge and a top atom bonded to it (bare C and bare Si)"}], "method": {"slab": "The slab has 6 atomic layers, and was built at the bulk's r²SCAN+rVV10 lattice constants. Its lowest two layers are held, as is the underside's ending of H. The top's reconstruction and cover were chosen, and weren't tested against others. For this record DFT relaxed all but the 96 held atoms of the slab's 222 (Si₈₀C₈₀H₆₂), in a periodic cell of 12.30 by 21.30 Å at 90° (2.62 nm²) that is 22.5 Å high.", "dft": "Plane-wave PAW DFT in our DFT code, with a cutoff of 510 eV (around which the plane waves fade out), the single k-point (0.25, 0.25), Gaussian smearing of 0.02 eV and a dipole correction. Each gas is one molecule in a box, at the same cutoff. Structures were converged on r²SCAN+rVV10's own forces, to 0.03 eV/Å unless a doubt says otherwise, by our optimiser, in which a learned potential only chooses the next point. Each energy is then a single point with a search for lower electronic states, magnetic ones included. The values in HSE06-D3(BJ), rev-vdW-DF2, RPBE and ωB97M-V are such single points on r²SCAN+rVV10's structures, and not those methods' own minima or saddles. RPBE has no dispersion term, so can put a state that dispersion binds, as it does a large adsorbed molecule, far too high.", "search": "Paths were searched with the potential PET-MAD (PET-MAD-S 1.6, learned from r²SCAN without spin), with D3(BJ) added. From 2 choices of reacting atoms it relaxed 98 poses with the bonds half made, tried to climb from 8 of them to saddles, and drove the bonds from 10 other starts, and found 3 paths, repeats included. The choices were of these sorts: SiHCl₂ goes to the C atom and H to the Si atom; SiHCl₂ goes to the Si atom and H to the C atom. 2 of the lowest paths were then tried in DFT. The record gives one that runs downhill from the gas if there is one, and otherwise the lowest, preferring those without side reactions. Each saddle has a negative curvature in DFT, and was followed down on both sides. A lower path, or another reaction altogether, may exist. Any barrier between the gas and the path's start wasn't searched for in DFT.", "zero_point_terms": "They are harmonic, from the vibrations of 15 atoms at and around the reacting bonds, with all the others held. Each is for r²SCAN+rVV10's own states, and needn't suit a method whose value is between others.", "warnings": "The optimiser's points go through the program's interface for dynamics, which can warn of a trajectory's energy whenever the search jumps to an unrelated structure. A real change of electronic state at a given structure shows against its single point, and is then listed as a doubt."}, "known_errors": ["This sort of step missed our check against measurements. Against 3 measured activation energies of hydrides' and HCl's sticking on Si(001) and Ge(001), with zero-point terms added and the lowest of our mechanisms for each, r²SCAN+rVV10 was off by 0.33 eV on average (98% of their mean size), and too low in each. On the same structures the error was 0.26 eV (77%) in HSE06-D3(BJ), 0.21 eV (62%) in rev-vdW-DF2, 0.19 eV (57%) in RPBE. An apparent activation energy of sticking is only a rough measure of the saddle's energy from the gas.", "In 94 random steps of this kind, a second search with two to four times the tries found a path more than 0.1 eV lower, or one with no barrier, in 6, where barriers averaged 1.0 eV. Six slower ones hadn't ended, and neither search can find a mechanism that wasn't among its routes.", "On our structures, mostly of non-metals, VASP's single points repeated 133 of r²SCAN+rVV10's barriers to 0.008 eV on average (1% of their mean size), and 159 reaction energies to 0.012 eV (1%). A finer k-mesh moved such values by under 0.01 eV on average (under 1%), and by 0.17 eV at most.", "Energies are electronic ones, extrapolated to no smearing, with no zero-point, thermal or entropy terms and no spin–orbit coupling. They hold for this slab and coverage, and the slab's size wasn't varied for this case."], "reacting_bonds": {"site_and_mechanism": "SiHCl₂ goes to the C atom and H to the Si atom", "bonds_to_form": ["Si223–C30", "H226–Si15"], "bonds_to_break": ["Si223–H226"]}, "outcome": "One saddle was found on the path.", "values": [{"quantity": "barrier", "definition": "The energy of the saddle less that of the adsorbed complex. The path itself starts 0.17 eV above the latter, and no barrier between those two was calculated.", "eV": {"r²SCAN+rVV10": 0.3, "HSE06-D3(BJ)": 0.27, "rev-vdW-DF2": 0.32, "RPBE": 0.24, "ωB97M-V": 0.42}, "agreement": "The slab's 4 methods with dispersion span 0.15 eV, or 50% of r²SCAN+rVV10's value.", "zero_point_term_to_add_eV": {"r²SCAN+rVV10": -0.01}}, {"quantity": "saddle's energy from the gas", "definition": "The energy of the saddle less that of the reactants apart. It's negative where the saddle lies below the gas's level.", "eV": {"r²SCAN+rVV10": -0.35, "HSE06-D3(BJ)": -0.56, "rev-vdW-DF2": -0.29, "RPBE": 0.37, "ωB97M-V": -0.35}, "agreement": "The slab's 4 methods with dispersion agree on the sign, and span 0.27 eV, or 77% of r²SCAN+rVV10's value. RPBE, without dispersion, has the opposite sign to r²SCAN+rVV10.", "zero_point_term_to_add_eV": {"r²SCAN+rVV10": 0.02}}, {"quantity": "reverse barrier", "definition": "The energy of the saddle less that of the path's end.", "eV": {"r²SCAN+rVV10": 2.29, "HSE06-D3(BJ)": 2.38, "rev-vdW-DF2": 2.2, "RPBE": 1.84, "ωB97M-V": 2.47}, "agreement": "The slab's 4 methods with dispersion span 0.27 eV, or 12% of r²SCAN+rVV10's value.", "zero_point_term_to_add_eV": {"r²SCAN+rVV10": -0.06}}, {"quantity": "largest rise", "definition": "Each method's own largest rise from one state to a later one, between the reactants and the products, among the states that it calculated. In r²SCAN+rVV10 it's from the adsorbed complex to the saddle.", "eV": {"r²SCAN+rVV10": 0.3, "HSE06-D3(BJ)": 0.27, "rev-vdW-DF2": 0.32, "RPBE": 0.37, "ωB97M-V": 0.42}, "agreement": "The slab's 4 methods with dispersion span 0.15 eV, or 50% of r²SCAN+rVV10's value.", "zero_point_term_to_add_eV": {"r²SCAN+rVV10": -0.01}}, {"quantity": "adsorption energy", "definition": "The energy of the adsorbed complex less that of the reactants apart. It's negative where the gas binds, before it reacts. Only places near the reacting sites were searched.", "eV": {"r²SCAN+rVV10": -0.66, "HSE06-D3(BJ)": -0.83, "rev-vdW-DF2": -0.61, "RPBE": 0.13, "ωB97M-V": -0.78}, "agreement": "The slab's 4 methods with dispersion agree on the sign, and span 0.22 eV, or 33% of r²SCAN+rVV10's value. RPBE, without dispersion, has the opposite sign to r²SCAN+rVV10.", "zero_point_term_to_add_eV": {"r²SCAN+rVV10": 0.03}}, {"quantity": "reaction energy", "definition": "The energy of the path's end less that of the reactants apart. It's negative where the step releases energy. The product is the minimum in which this path ends, and may not be the lowest.", "eV": {"r²SCAN+rVV10": -2.64, "HSE06-D3(BJ)": -2.94, "rev-vdW-DF2": -2.49, "RPBE": -1.47, "ωB97M-V": -2.82}, "agreement": "The slab's 4 methods with dispersion agree on the sign, and span 0.45 eV, or 17% of r²SCAN+rVV10's value. RPBE, without dispersion, has the same sign as r²SCAN+rVV10.", "zero_point_term_to_add_eV": {"r²SCAN+rVV10": 0.08}}, {"quantity": "reaction energy to the lowest product found", "definition": "The same equation's energy, to the lowest product of a separate search over sites and conformers, which a learned potential proposed and DFT relaxed. No path to that product was calculated. This case's series take this value. Its route or site, before it relaxed: SiHCl₂ goes to the Si atom and H to the C atom. In it Si15 is bonded to C31, C30, C27 and Si223; C30 is bonded to H226, Si14, Si15 and Si46; Si223 is bonded to H227, Cl224, Cl225 and Si15; H226 is bonded to C30.", "eV": {"r²SCAN+rVV10": -2.96, "HSE06-D3(BJ)": -3.23, "rev-vdW-DF2": -2.84, "RPBE": -2.17, "ωB97M-V": -3.03}, "agreement": "The slab's 4 methods with dispersion agree on the sign, and span 0.39 eV, or 13% of r²SCAN+rVV10's value. RPBE, without dispersion, has the same sign as r²SCAN+rVV10."}], "rate_constants": {"about": "log₁₀ of rates in s⁻¹ over one saddle at one site, by harmonic transition-state theory. Each takes its method's energies, and r²SCAN+rVV10's quantum vibrations of the atoms that the zero-point terms cover, with those under 50 cm⁻¹ raised to that. The spread is that of the methods with dispersion. It isn't the whole error, since tunnelling, other paths, anharmonic motion and the other atoms' entropy are left out. None is given where a barrier is too low for the theory, or from a molecule that the method binds by under 3kT. They haven't been checked against measurements, and aren't rates of growth or etching.", "tables": [{"of": "From the gas over the saddle. It's for a free site and an ideal gas at 1 Torr, and holds while adsorbed molecules mostly desorb again. None is given where they would mostly fill the site.", "rates": [{"celsius": 1100, "log10_per_second": {"r²SCAN+rVV10": 2.1, "HSE06-D3(BJ)": 2.9, "rev-vdW-DF2": 1.9, "RPBE": -0.5, "ωB97M-V": 2.1}, "spread_in_decades": 1.0}, {"celsius": 1350, "log10_per_second": {"r²SCAN+rVV10": 2.1, "HSE06-D3(BJ)": 2.7, "rev-vdW-DF2": 1.9, "RPBE": -0.2, "ωB97M-V": 2.1}, "spread_in_decades": 0.8}, {"celsius": 1600, "log10_per_second": {"r²SCAN+rVV10": 2.1, "HSE06-D3(BJ)": 2.6, "rev-vdW-DF2": 1.9, "RPBE": 0.1, "ωB97M-V": 2.0}, "spread_in_decades": 0.7}]}, {"of": "From the adsorbed complex over the saddle. The molecule can desorb instead, so this doesn't rank gases by how readily they react.", "rates": [{"celsius": 1100, "log10_per_second": {"r²SCAN+rVV10": 10.9, "HSE06-D3(BJ)": 11.0, "rev-vdW-DF2": 10.9, "RPBE": null, "ωB97M-V": 10.5}, "spread_in_decades": 0.5}, {"celsius": 1350, "log10_per_second": {"r²SCAN+rVV10": 11.1, "HSE06-D3(BJ)": 11.2, "rev-vdW-DF2": 11.0, "RPBE": null, "ωB97M-V": 10.7}, "spread_in_decades": 0.5}, {"celsius": 1600, "log10_per_second": {"r²SCAN+rVV10": 11.2, "HSE06-D3(BJ)": 11.3, "rev-vdW-DF2": 11.2, "RPBE": null, "ωB97M-V": 10.9}, "spread_in_decades": 0.4}]}, {"of": "Backwards from the path's end over the saddle.", "rates": [{"celsius": 1100, "log10_per_second": {"r²SCAN+rVV10": 5.3, "HSE06-D3(BJ)": 4.9, "rev-vdW-DF2": 5.6, "RPBE": 6.9, "ωB97M-V": 4.6}, "spread_in_decades": 1.0}, {"celsius": 1350, "log10_per_second": {"r²SCAN+rVV10": 6.6, "HSE06-D3(BJ)": 6.3, "rev-vdW-DF2": 6.8, "RPBE": 8.0, "ωB97M-V": 6.0}, "spread_in_decades": 0.8}, {"celsius": 1600, "log10_per_second": {"r²SCAN+rVV10": 7.5, "HSE06-D3(BJ)": 7.2, "rev-vdW-DF2": 7.7, "RPBE": 8.7, "ωB97M-V": 7.0}, "spread_in_decades": 0.7}]}]}, "states": {"about": "All of these are r²SCAN+rVV10's, unless a key names another method. An atom's number is its place in the cell, and a bonded neighbour is any atom within about 1.3 times the sum of the covalent radii, which at a saddle can be a mere contact. Energies count from the surface before the step, with any arriving gas far away. An imaginary wavenumber is from DFT's curvature along a direction that the optimiser's model gave, so its size is a lower limit. Stiff vibrations are the harmonic ones above 1300 cm⁻¹, of the atoms around the reacting bonds alone. Bader's charges are left out where their basins were doubtful, and on a slab with covalent bonds between like atoms, where their signs can mislead. Löwdin's are on another scale, and are too positive by the electrons that their orbitals miss, as their mean shows. A slab's gap and edges are those of the whole thin slab at its k-points, surface states and underside included, so they aren't the material's own. Those points omit Γ, so they can overstate even the slab's gap, and serve only to compare states. Where a molecule has no bound empty level, its LUMO is a state of its box. The dipole is the whole cell's, and is positive where its positive end is on top.", "in_order": [{"state": "the surface before the step", "is": "a minimum", "stiff_vibrations_per_cm": [2165, 3042], "bonded_neighbours_Å": {"Si15": "C30 1.73, C31 1.83, C27 1.84", "C30": "Si15 1.73, Si14 1.83, Si46 1.84"}, "loewdin_charges_e": {"Si15": 1.16, "C30": -1.04, "mean of all atoms": 0.04}, "gap_eV": {"r²SCAN+rVV10": 2.05, "HSE06-D3(BJ)": 2.69}, "band_edges_from_the_vacuum_eV": {"r²SCAN+rVV10": {"highest_filled": -5.47, "lowest_empty": -3.43}, "HSE06-D3(BJ)": {"highest_filled": -5.84, "lowest_empty": -3.14}}, "dipole_e_Å": -2.35}, {"state": "the arriving gas", "is": "a molecule of SiH₂Cl₂", "lengths_Å": {"Si223–H226": 1.47}, "stiff_vibrations_per_cm": [2268, 2280], "bonded_neighbours_Å": {"Si223": "H226 1.47, H227 1.47, Cl224 2.04, Cl225 2.04", "H226": "Si223 1.47"}, "loewdin_charges_e": {"Si223": 0.97, "H226": -0.08, "mean of all atoms": 0.07}, "homo_lumo_gap_eV": {"r²SCAN+rVV10": 7.38, "HSE06-D3(BJ)": 8.03}}, {"state": "the adsorbed complex", "is": "a minimum off the path, the lowest that was found with the gas whole, which may lie at another site", "energy_eV": -0.66, "lengths_Å": {"Si223–H226": 1.46, "Cl224–Si15": 2.51, "Si223–Si15": 3.56}, "stiff_vibrations_per_cm": [2122, 2276, 2338, 3040], "bonded_neighbours_Å": {"Si15": "C30 1.75, C31 1.84, C27 1.86, Cl224 2.51", "Si223": "H226 1.46, H227 1.47, Cl225 2.03, Cl224 2.11", "Cl224": "Si223 2.11, Si15 2.51", "H226": "Si223 1.46"}, "loewdin_charges_e": {"Si15": 1.12, "Si223": 0.95, "Cl224": -0.11, "H226": -0.05, "mean of all atoms": 0.04}, "gap_eV": {"r²SCAN+rVV10": 2.63, "HSE06-D3(BJ)": 3.23}, "dipole_e_Å": -1.88, "other_bonds_since_the_reactants": "Si15–Cl224 formed"}, {"state": "the path's start", "is": "a minimum", "energy_eV": -0.49, "lengths_Å": {"Si223–C30": 3.48, "H226–Si15": 1.92, "Si223–H226": 1.53}}, {"state": "the saddle", "is": "a saddle", "energy_eV": -0.35, "lengths_Å": {"Si223–C30": 2.79, "H226–Si15": 1.77, "Si223–H226": 1.58}, "angles_deg": {"H226–Si223–C30": 67, "Si223–H226–Si15": 116}, "imaginary_wavenumber_per_cm": 117, "stiff_vibrations_per_cm": [1635, 2085, 2343, 3054], "bonded_neighbours_Å": {"Si15": "C30 1.76, C31 1.84, C27 1.86, H226 1.77, Si223 2.85", "C30": "Si15 1.76, Si14 1.83, Si46 1.84", "Si223": "H227 1.46, H226 1.58, Cl225 2.03, Cl224 2.06, Si15 2.85", "H226": "Si223 1.58, Si15 1.77"}, "loewdin_charges_e": {"Si15": 1.13, "C30": -1.08, "Si223": 1.02, "H226": -0.11, "mean of all atoms": 0.04}, "gap_eV": {"r²SCAN+rVV10": 2.42, "HSE06-D3(BJ)": 3.05}, "dipole_e_Å": -2.4}, {"state": "the path's end", "is": "a minimum", "energy_eV": -2.64, "lengths_Å": {"Si223–C30": 1.9, "H226–Si15": 1.48, "Si223–H226": 3.24}, "stiff_vibrations_per_cm": [2210, 2216, 2354, 3038], "bonded_neighbours_Å": {"Si15": "H226 1.48, C31 1.87, C27 1.88, C30 1.92", "C30": "Si223 1.90, Si15 1.92, Si14 1.92, Si46 1.96", "Si223": "H227 1.46, C30 1.90, Cl224 2.07, Cl225 2.07", "H226": "Si15 1.48"}, "loewdin_charges_e": {"Si15": 0.96, "C30": -1.0, "Si223": 1.02, "H226": -0.09, "mean of all atoms": 0.04}, "gap_eV": {"r²SCAN+rVV10": 3.36, "HSE06-D3(BJ)": 3.98}, "dipole_e_Å": -2.61}]}, "structures": {"about": "Positions in Å of the reacting groups and the atoms that hold them, with the vacuum along +z. The slab is periodic in its plane, so two bonded atoms may be printed a cell apart. The minima and saddles are r²SCAN+rVV10's.", "the path's start": "Si14 3.12 8.79 12.72; Si15 6.09 8.81 12.47; C27 6.16 6.99 12.15; C30 4.60 9.66 12.11; C31 7.69 9.64 12.11; Si46 4.61 9.77 10.28; Si223 5.75 9.87 15.39; Cl224 5.70 8.92 17.18; Cl225 7.27 11.22 15.32; H226 6.10 8.78 14.39; H227 4.48 10.51 15.06", "the saddle": "Si14 3.12 8.78 12.70; Si15 6.09 8.81 12.51; C27 6.16 6.99 12.16; C30 4.61 9.67 12.11; C31 7.69 9.63 12.11; Si46 4.60 9.77 10.28; Si223 5.24 10.35 14.75; Cl224 5.19 9.70 16.70; Cl225 6.66 11.79 14.59; H226 5.95 9.02 14.26; H227 3.91 10.90 14.49", "the path's end": "Si14 3.06 8.74 12.78; Si15 6.17 8.74 12.78; C27 6.14 6.99 12.10; C30 4.61 9.74 12.26; C31 7.69 9.61 12.12; Si46 4.61 9.79 10.30; Si223 4.62 11.30 13.35; Cl224 3.00 11.40 14.64; Cl225 6.25 11.43 14.61; H226 6.19 8.62 14.25; H227 4.60 12.60 12.70"}, "run_times": ["relaxations with the learned potential PET-MAD and D3(BJ) (222 atoms): 56 s on 8 vCPUs (AMD EPYC).", "search for the step's paths with the learned potential PET-MAD and D3(BJ) (227 atoms): 4,188 s on 16 vCPUs (Intel Xeon).", "r²SCAN+rVV10 relaxation in our DFT code, with the learned potential PET-MAD choosing the steps, 7 runs (222 to 227 atoms): 72 to 185 s each on 16 vCPUs (AMD EPYC, Intel Xeon).", "r²SCAN+rVV10 single point in our DFT code, with a search for lower electronic states, 10 runs (222 to 227 atoms): 175 to 316 s each on 16 vCPUs (AMD EPYC, AMD EPYC 9755, Intel Xeon, Intel Xeon 6975P-C).", "r²SCAN+rVV10 relaxation of a molecule in our DFT code, with the learned potential PET-MAD choosing the steps (5 atoms): 17 s on 8 vCPUs (AMD EPYC).", "r²SCAN+rVV10 single point of a molecule in our DFT code, with a search for lower electronic states (5 atoms): 21 s on 8 vCPUs (AMD EPYC).", "r²SCAN+rVV10 search for saddles and their ends in our DFT code, with the learned potential PET-MAD choosing the steps (227 atoms): 1,240 s on 16 vCPUs (AMD EPYC).", "search for the lowest product with the learned potential PET-MAD and D3(BJ) (227 atoms): 800 s on 16 vCPUs (AMD EPYC).", "rev-vdW-DF2 single point in our DFT code, with a search for lower electronic states, 2 runs (222 to 227 atoms): 130 to 249 s each on 16 vCPUs (AMD EPYC, Intel Xeon).", "RPBE single point in our DFT code, with a search for lower electronic states, 2 runs (222 to 227 atoms): 99 to 258 s each on 16 vCPUs (AMD EPYC, Intel Xeon).", "HSE06-D3(BJ) single point in our DFT code, with a search for lower electronic states (227 atoms): 28 s on one H100.", "ωB97M-V single point in our DFT code, with a search for lower electronic states (227 atoms): 89 s on one H100.", "rev-vdW-DF2 single point of a molecule in our DFT code, with a search for lower electronic states (5 atoms): 11 s on 8 vCPUs (AMD EPYC).", "RPBE single point of a molecule in our DFT code, with a search for lower electronic states (5 atoms): 7 s on 8 vCPUs (AMD EPYC).", "HSE06-D3(BJ) single point of a molecule in our DFT code, with a search for lower electronic states (5 atoms): 16 s on 8 vCPUs (AMD EPYC).", "ωB97M-V single point of a molecule in our DFT code, with a search for lower electronic states (5 atoms): 42 s on 8 vCPUs (AMD EPYC).", "HSE06-D3(BJ) single point in our DFT code, with a search for lower electronic states (222 atoms): 28 s on one H200.", "ωB97M-V single point in our DFT code, with a search for lower electronic states (222 atoms): 86 s on one H200.", "rev-vdW-DF2 single points on 3 structures in our DFT code, with a search for lower electronic states (227 atoms): 248 s on 16 vCPUs (AMD EPYC).", "RPBE single points on 3 structures in our DFT code, with a search for lower electronic states (227 atoms): 392 s on 16 vCPUs (AMD EPYC).", "HSE06-D3(BJ) single points on 3 structures in our DFT code, with a search for lower electronic states (227 atoms): 70 s on one H200.", "ωB97M-V single points on 3 structures in our DFT code, with a search for lower electronic states (227 atoms): 240 s on one H200.", "r²SCAN+rVV10 force constants by finite differences in our DFT code, 4 runs (222 to 227 atoms): 1,119 to 2,712 s each on 16 vCPUs (AMD EPYC, Intel Xeon).", "r²SCAN+rVV10 force constants by finite differences in our DFT code (5 atoms): 58 s on 8 vCPUs (AMD EPYC)."]}